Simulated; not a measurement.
{"formula": "InAs", "space_group": "P6_3mc", "property": "point defect", "of": {"defect": "Zn on In's site"}, "method": {"name": "r²SCAN+rVV10 supercell at one k-point, searched from several starting structures in PBEsol, corrected for its size, and set against HSE06's band edges", "program": "VASP 6.6.1, with our DFT code for the band edges and the permittivity, and pydefect 0.10.1 for the correction", "known_error": "Twenty-four acceptors' levels were 0.26 eV from measured ones on average, and mostly too deep; formation energies were 0.5 eV off for Schottky and Frenkel pairs, nearly all in halides, and a like calculation of neutral oxygen vacancies was 0.8 eV off."}, "notes": ["Only the nearest neighbours are listed, so longer bonds may be left out."], "caution": "Some of these results are doubtful; see the notes after them.", "structure": {"cell": {"a": 4.291, "c": 7.054}, "sites": [["In", "2b", "1/3", "2/3", 0], ["As", "2b", "1/3", "2/3", 0.3743]], "relaxed_in": "r²SCAN+rVV10", "starting_structure": "a calculated one from the Open Quantum Materials Database"}, "values": {"host_band_gap_eV": 0.47, "stable_charges": [0, -1], "transition_levels": [{"charges": "0/-1", "above_valence_band_eV": 0.04, "below_conduction_band_eV": 0.43, "kind": "shallow acceptor"}], "formation_energy_with_fermi_level_at_valence_band_top_eV": {"0": 0.52, "-1": 0.56}, "formation_energy_with_fermi_level_in_mid_gap_eV": 0.32, "growth_for_these_energies": {"favours_the_defect": "most", "chemical_potentials_from_elements_at_0_K_eV": {"Zn": -0.2, "In": -0.5}, "in_equilibrium_with": ["solid Zn₃As₂ from the Materials Project", "solid ZnAs₂ from the Materials Project"]}}, "measured": ["Measured on InAs (F-43m): defect level above the valence band 10 meV (for Zn, acceptor).", "Measured on InAs (F-43m): defect level above the valence band 25 meV (for Zn, acceptor).", "Measured on InAs (F-43m): defect level above the valence band 25 meV, or 0.025 eV (for Zn, acceptor).", "Measured on InAs (zincblende, F-43m): defect level above the valence band 0.01 eV (for Zn, shallow acceptor)."], "ground_state": {"method": "r²SCAN+rVV10", "program": "our DFT code", "energy_above_hull_meV_per_atom": 7, "magnetic_order": "none"}, "notes_on_the_results": {"notes": ["Charges from +1 to −1 were calculated, in a supercell of 48 atoms whose images lie 11.1 Å apart. There, at one mean-value k-point, away from Γ, VASP relaxed six defect structures with PBEsol, and then, with r²SCAN+rVV10, the best at each charge that the defect held. A relaxation stops, often at its first step in the second functional, once it is predicted to gain under 4 meV more in the first or 8 meV in the second, and that gain is counted. One that runs out of steps may have up to 50 meV left. The size correction (after Kumagai and Oba) uses a static permittivity of 13.1 to 14.5 by axis, from our DFT code's perturbation theory with r²SCAN. That functional gives this crystal a direct gap of only 0.21 eV, so the permittivity is a rough one, from a coarse k-mesh that avoids the points of high symmetry.", "Aligned by the mean electrostatic potential, HSE06's valence-band top lies 0.14 eV below r²SCAN+rVV10's, and its conduction-band bottom 0.15 eV above r²SCAN+rVV10's, whose gap is 0.18 eV with the supercell's settings. Unless it is said below, a deep level stays put while those edges move, so its depth changes by that edge's shift.", "The level (0/−1) is shallow: no deeper state of its hole was found by a search that began in PBEsol, and a hydrogen-like model with a calculated band mass of 0.57 free-electron masses binds it by roughly 0.042 eV.", "At a charge of −1, it has 4 As at 2.46 Å, where In had 4 As at 2.63 Å.", "The remaining notes are on the crystal's structure and ground state.", "The crystal lies 7 meV per atom above another structure of this formula, a measured one (COD 1537448) in space group F-43m.", "In r²SCAN+rVV10, a gap as narrow as this crystal's is often half the real one, or less."]}, "run_times": {"this_property": ["Our DFT code, r²SCAN single point, 2 runs (4 atoms): 6 s (108 k-points) and 10 s (486 k-points) on 4 vCPUs (Intel Xeon).", "Our DFT code, r²SCAN single point with band energies, 3 runs (4 atoms): from 6 s (245 k-points, bands at 3 k-points) to 14 s (245 k-points, bands at 112 k-points) on 4 vCPUs, summing to 28 s.", "Our DFT code, HSE06 single point (4 atoms, 196 k-points): 16 s on 16 vCPUs (AMD EPYC).", "Our DFT code, HSE06 single point with band energies (4 atoms, 196 k-points, bands at 3 k-points): 43 s on 16 vCPUs (AMD EPYC).", "Our DFT code, r²SCAN DFPT permittivity and Born charges with their ground state (4 atoms, 75 k-points): 95 s on 4 vCPUs (AMD EPYC).", "Our DFT code, r²SCAN DFPT Γ-point phonons with their ground state (4 atoms, 75 k-points): 3.8 min on 4 vCPUs (AMD EPYC).", "pydefect, finite-size charge corrections, 5 runs: 2 s each on 4 vCPUs (Intel Xeon), summing to 10 s.", "Its runs, timed or not, include those on the perfect crystal, and any on an element, but not those behind its hull of competing phases."]}}